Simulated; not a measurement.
{"formula": "Ti2Fe3Pt4", "space_group": "C2/m", "property": "magnetic ground state among collinear orders", "method": {"name": "r²SCAN", "program": "dft", "known_error": "On metals of V to Ni other than oxides and halides in our tests, it told rightly whether a magnet has a net moment or is an antiferromagnet in 82 of 96, made strong magnets' net moments 14% too large on average, and gave moments to 13 of 22 that have no magnetic order. Its competing phases and elements may have used any of our builds. Put on one zero, their energies agreed within 0.13 meV per atom in nine of ten, but about one magnetic run in fifty ended in another state."}, "notes": ["The moments are spins alone, and a site's is that within a sphere whose radius is about 0.4 of its atom's shortest bond.", "A label such as Fe1 counts that element's sites, in the structure's order.", "The values with spin–orbit coupling rest on a further run, with no atom moved and the spins started along c. All the others leave it out.", "Moments that are too large can reverse the polarisation's sign, as they do in iron.", "r²SCAN puts the magnetic metals Cr, Fe and Co too low in energy beside many of their compounds, so one that has been made can seem unstable, most of all where that element is among its competing phases.", "In our tests r²SCAN made most magnetic metals' net moments too large, a few by over half. A weak moment can be several times too large, and even a large one may not be real."], "caution": "Some of these results are doubtful; see the notes after them.", "structure": {"cell": {"a": 8.61, "b": 3.825, "c": 8.166, "beta": 106.58}, "sites": [["Ti", "4i", 0.3363, 0, 0.7823], ["Fe", "2a", 0, 0, 0], ["Fe", "4i", 0.3355, 0, 0.4494], ["Pt", "4i", 0.0053, 0, 0.3346], ["Pt", "4i", 0.3314, 0, 0.1133]], "relaxed_in": "r²SCAN", "starting_structure": "a calculated one from the Alexandria database"}, "values": {"magnetic_order": "ferromagnetic", "kind_of_order_is_decided_in_this_method": true, "net_moment_μB_per_formula_unit": 8.57, "magnetisation_T": 0.78, "site_moments_μB": {"Ti": -0.44, "Fe1": 2.94, "Fe2": 3.15, "Pt1": 0.21, "Pt2": 0.18}, "spin_polarisation_at_fermi_level_percent": -22, "with_spin_orbit": {"sizes_of_spin_moments_μB": {"Ti": 0.44, "Fe": {"from": 2.94, "to": 3.14}, "Pt": 0.19}, "net_spin_moment_μB_per_formula_unit": 8.51}, "without_it_on_the_same_k_points": {"sizes_of_spin_moments_μB": {"Ti": 0.45, "Fe": {"from": 2.94, "to": 3.15}, "Pt": 0.19}, "net_spin_moment_μB_per_formula_unit": 8.49}, "list_of_orders": [{"order": "parallel spins", "energy_meV_per_magnetic_atom": 0}, {"order": "spins opposed in none of the Fe2–Fe2 pairs at 2.68 Å, all at 2.72 Å and none of the Fe1–Fe2 pairs at 3.97 Å", "energy_meV_per_magnetic_atom": 68}, {"order": "spins opposed in 1/4 of the Fe2–Fe2 pairs at 2.68 Å, none at 2.72 Å and none of the Fe1–Fe2 pairs at 3.97 Å", "energy_meV_per_magnetic_atom": 82}, {"order": "spins opposed in all of the Fe2–Fe2 pairs at 2.68 Å, all at 2.72 Å and none of the Fe1–Fe2 pairs at 3.97 Å", "energy_meV_per_magnetic_atom": 143}]}, "ground_state": {"method": "r²SCAN", "program": "dft", "energy_above_hull_meV_per_atom": 76}, "notes_on_the_results": {"notes": ["By their coarse meshes of k-points, the list's energies can be several meV off.", "The polarisation is averaged over about 0.1 eV, and is negative since it favours the minority spin.", "The opposed moments on Ti are too small to count in the order's name, and over 0.5 μB they would make it ferrimagnetic.", "This is the lowest state found from 17 collinear starts. The list's distances and energies, per Fe, are from rougher runs with fewer k-points, on the structure relaxed from parallel spins. With the two compared states relaxed and with the full k-points, the best other state lies 64 meV per Fe higher. The list leaves out further states, from +109 up."]}}